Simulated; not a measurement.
{"film": "organosilicate glass (SiCOH) with CH₂ as a quarter of its bridges", "guest": "Al", "charge": "+1", "method": "Plane-wave PAW DFT in our DFT code, at Γ, in fixed periodic cells with one added atom of the guest. Many starts were proposed by a learned potential, and r²SCAN found every structure here, with a cutoff of 330 eV, coarse grids and a held total spin. Energies are single points at those structures, with a free spin and the program's search for lower electronic states, in r²SCAN, r²SCAN+rVV10 and PBEsol at 570 eV, and in HSE06 and DD-PBE0 at 510 eV. (The cutoffs are smooth, and the program's warnings quote their upper ends, 10% higher.) Another method may prefer another site, spin or path than r²SCAN's. DD-PBE0 is PBE0 with 1/ε∞ of exact exchange, here 0.44. A full shell with a wide gap was tested for a magnetic state only in r²SCAN. There is no spin–orbit coupling, and no thermal or zero-point term. A cell's highest filled and lowest empty Kohn–Sham levels are given where they lie at the guest, shifted for its images, which can put them outside the gap.", "cells": "The film is modelled by 5 periodic cells, with no surface, which were chosen from 12 for a low energy and a wide gap. Each was built from chosen groups, with no dangling bond, by Wooten, Winer and Weaire's bond switching on our own rough springs, at a chosen 1.75 g/cm³, so its chemistry is assumed, and a deposited film has more defects. The learned potential PET-MAD-S 1.6 then relaxed each, with or without a brief anneal, and kept whichever of 50 or more local disturbances lowered it, and r²SCAN+rVV10 relaxed it to zero stress. This record uses 3 of them.", "check_against_measurements": "This film and charge haven't been checked. In the method's main check, which it missed, singly charged ions' barriers in SiO₂ and As₂Se₃ were about a quarter too low. Six looser comparisons were from 56% too low to 31% too high, and four disputed or doubtful measurements were missed by factors of 2 to 9.", "known_errors": "Cells' barriers scatter by a median 21% of their mean. A missed chain leaves a barrier too high, and a missed site too low. Searched twice as hard from another seed, 11 barriers under 2.8 eV moved by a mean of 7% (37% at worst). Higher ones are usually too high: 11 moved by a mean of 12% (39% at worst), mostly downwards. The RPA, at r²SCAN's structures, differed from 113 full shells' barriers by a mean of 4%, and VASP's r²SCAN from 14 barriers by 1%. In cells four times as large, 9 barriers at charge +1 moved by a mean of 1.4%, and 3 other saddles weren't found again. Real films have rarer and deeper traps, and other defects, than a few small cells do.", "film_alone": {"atoms_in_a_cell": {"Si": 32, "C": 16, "O": 48, "H": 32}, "density_g_per_cm3": 1.85, "r²SCAN_permittivity_at_Γ_as_a_median_of_three_cells": {"static": 3.51, "optical": 2.25}, "gap_at_Γ_eV": {"r²SCAN": 5.6, "r²SCAN+rVV10": 5.43, "PBEsol": 5.04, "HSE06": 6.34, "DD-PBE0": 8.67}}, "definitions": "A cell's barrier is the highest top on the lowest chain of hops found that takes the guest from its lowest site to a site at least 10 Å away, and counts from the lowest site. The search, in r²SCAN, pulled the guest from the low sites in many directions, ran elastic bands between some of them, converged the saddles that mattered, and relaxed to both sides of each. The other methods were run only at the first site and r²SCAN's one or two highest tops, so they can miss their own highest. It's that atom's own barrier, with no field and no other defect. The charge is the whole cell's, and the barrier has no correction for its images. The film's strain energy is that of its atoms as they stand, with the guest taken away, over the untouched film. Its lasting change compares the last site with the first, each emptied and relaxed. Two of the film's atoms count as bonded up to 0.33 Å over their covalent radii's sum, unless both are Si, Ge, B or P and they share two or more N, O or C neighbours. A bond is listed as broken or made only if their distance also changes by over 0.5 Å, and a metal's contacts with metals, Si or Ge aren't listed.", "this_charge's_mean_energy_over_the_stablest_at_mid-gap_eV": {"r²SCAN": 0.0, "HSE06": 0.0}, "mean_barrier_eV": {"r²SCAN": 3.36, "r²SCAN+rVV10": 3.33, "PBEsol": 3.02, "HSE06": 3.44, "DD-PBE0": 3.69}, "methods_spread_percent_of_r²SCAN's": 20, "methods_agree_on_the_cells'_order": true, "rates": {"about": "log₁₀ of the rate a second of such a move, from each method's mean barrier, with an assumed prefactor of 10¹³ a second, no field, and the film and the charge unchanged. An error of 0.2 eV is 1.5 powers of ten at 400 °C.", "100 °C": {"r²SCAN": -32.4, "r²SCAN+rVV10": -32.0, "PBEsol": -27.8, "HSE06": -33.5, "DD-PBE0": -36.8, "r²SCAN's_slowest_and_fastest_cells": [-35.2, -28.0]}, "400 °C": {"r²SCAN": -12.2, "r²SCAN+rVV10": -11.9, "PBEsol": -9.6, "HSE06": -12.8, "DD-PBE0": -14.6, "r²SCAN's_slowest_and_fastest_cells": [-13.7, -9.7]}}, "by_cell": {"cell 1": {"search": "4 paths that a learned potential proposed, 265 pulls (4 of them drawing together atoms of the film that had lost a bond) and 17 bands met 106 sites and 10 converged saddles, in 10,474 force calls, of which the last 7,160 gained little or nothing.", "barrier_eV": {"r²SCAN": 3.47, "r²SCAN+rVV10": 3.45, "PBEsol": 3.12, "HSE06": 3.56, "DD-PBE0": 3.84, "RPA on r²SCAN's orbitals, at Γ only, with a screening cutoff of 400 eV": 3.61}, "r²SCAN": {"lowest_site": {"film's_bonds_changed": {"broken": {"C–H": 1}}, "neighbours_Å": "H 1.57, O 1.89, C 1.99, O 2.04", "guest's_Bader_charge_e": 2.43, "cell's_moment_μB": 0, "film's_strain_energy_eV": 5.98, "atoms_within_3.6_Å_of_the_guest_xyz": "H -1.16 -0.86 -0.60; O -0.72 1.21 1.27; C 1.16 1.10 -1.17; O 0.75 -1.46 1.22; H 2.06 0.50 -1.38; O 1.75 1.09 2.18; H 1.30 -2.14 -1.67; Si 0.24 1.32 2.70; Si 0.42 1.28 -2.87; Si -2.41 1.51 1.42; Si 0.18 -1.58 2.83; O -2.97 1.33 -0.09; Si 1.89 2.69 -0.47; Si 1.82 -2.72 0.65; O -0.21 -0.10 3.36; O -0.13 -0.16 -3.43; C 1.41 -3.09 -1.12; O 0.99 3.38 0.73"}, "highest_top": {"distance_from_the_lowest_site_Å": 0.6, "film's_bonds_changed_since_then": "none", "neighbours_Å": "H 1.56, O 1.89, O 1.91", "guest's_Bader_charge_e": 1.89, "cell's_moment_μB": 0, "highest_filled_level": {"over_the_film's_valence_edge_eV": 1.28, "share_on_the_guest": 0.24}, "lowest_empty_level": {"over_the_film's_valence_edge_eV": 3.49, "share_on_the_guest": 0.33}, "film's_strain_energy_eV": 4.46, "atoms_within_3.6_Å_of_the_guest_xyz": "H 0.33 0.36 -1.49; O -0.35 1.52 1.06; O 1.07 -1.18 1.04; C 1.63 1.56 -1.63; Si -2.03 1.89 1.20; Si 0.57 -1.26 2.69; Si 0.66 1.67 2.47; H 1.70 -1.73 -1.87; O -2.56 1.69 -0.31; H 2.43 0.81 -1.72; O 0.22 0.25 3.15; O 2.16 1.48 1.95; Si 2.20 -2.40 0.42; H -2.81 -0.96 -1.42; O -2.50 0.64 2.13; O -0.73 -2.18 2.67; C 1.81 -2.70 -1.36"}, "hops": [{"top_eV": 3.47, "neighbours_at_the_top_Å": "H 1.56, O 1.89, O 1.91", "next_site_eV": 1.68, "neighbours_there_Å": "O 1.98", "guest_moves_Å": 1.5, "film's_largest_move_Å": 2.4}, {"top_eV": 1.87, "neighbours_at_the_top_Å": "O 2.21, O 2.27, O 2.35", "next_site_eV": 1.36, "neighbours_there_Å": "O 2.00, O 2.21", "guest_moves_Å": 5.1, "film's_largest_move_Å": 0.7}, {"top_eV": 2.1, "neighbours_at_the_top_Å": "O 1.98", "next_site_eV": 1.9, "neighbours_there_Å": "O 2.06, O 2.21", "guest_moves_Å": 5.2, "film's_largest_move_Å": 1.3, "lesser_sites_passed": 1}], "film's_bonds_changed_at_the_end": {"made": {"C–H": 1}}, "lasting_change_in_the_film_eV": 0.0}}, "cell 2": {"search": "4 paths that a learned potential proposed, 270 pulls (24 of them drawing together atoms of the film that had lost a bond) and 23 bands met 84 sites and 14 converged saddles, in 10,566 force calls, of which the last 7,323 gained little or nothing.", "barrier_eV": {"r²SCAN": 3.03, "r²SCAN+rVV10": 3.01, "PBEsol": 2.75, "HSE06": 3.14, "DD-PBE0": 3.33}, "r²SCAN": {"lowest_site": {"film's_bonds_changed": {"broken": {"C–H": 1}}, "neighbours_Å": "H 1.56, O 1.92, C 1.94, O 2.04, O 2.32", "guest's_Bader_charge_e": 2.43, "cell's_moment_μB": 0, "film's_strain_energy_eV": 5.88, "atoms_within_3.6_Å_of_the_guest_xyz": "H -0.95 -0.52 1.12; O -0.75 1.41 -1.06; C 1.53 -0.71 -0.96; O 0.67 1.71 0.89; O -0.96 -1.32 -1.65; H 1.98 0.13 -1.49; Si -0.19 2.73 -0.14; Si 0.59 -1.75 -2.16; Si 2.88 -1.63 -0.17; Si -2.59 -1.25 -1.70; Si -1.90 1.54 -2.35; Si 2.06 2.02 1.88; O -2.90 0.32 -2.01"}, "highest_top": {"distance_from_the_lowest_site_Å": 3.4, "film's_bonds_changed_since_then": "none", "neighbours_Å": "H 1.59, O 1.85, O 1.87", "guest's_Bader_charge_e": 1.77, "cell's_moment_μB": 0.0, "guest's_Hirshfeld_moment_μB": 0.32, "highest_filled_level": {"over_the_film's_valence_edge_eV": 0.47, "share_on_the_guest": 0.16}, "lowest_empty_level": {"over_the_film's_valence_edge_eV": 2.44, "share_on_the_guest": 0.2}, "film's_strain_energy_eV": 4.28, "atoms_within_3.6_Å_of_the_guest_xyz": "H -0.66 1.40 0.38; O 1.82 0.18 0.29; O 0.20 -0.04 -1.86; C 0.61 2.30 -0.68; Si -0.07 1.66 -2.22; Si 2.24 1.79 -0.14; H -1.11 0.65 2.80; Si 2.79 -0.96 1.05; Si 0.86 -1.25 -2.79; H -1.01 -1.09 2.88; O -1.67 1.74 -2.17; H 0.21 3.24 -0.33; O 0.16 -2.61 -2.30; C -0.79 -0.18 3.44; O 1.36 1.53 2.94; O 2.85 -2.18 -0.02"}, "hops": [{"top_eV": 1.22, "neighbours_at_the_top_Å": "H 1.56, O 1.92, C 1.95", "next_site_eV": 0.49, "neighbours_there_Å": "H 1.55, O 1.83, O 1.87, C 2.00", "guest_moves_Å": 3.1, "film's_largest_move_Å": 3.6, "lesser_sites_passed": 1}, {"top_eV": 3.03, "neighbours_at_the_top_Å": "H 1.59, O 1.85, O 1.87", "next_site_eV": 1.28, "neighbours_there_Å": "O 1.98, O 2.13", "guest_moves_Å": 1.0, "film's_largest_move_Å": 3.6}, {"top_eV": 1.64, "neighbours_at_the_top_Å": "O 2.15", "next_site_eV": 1.24, "neighbours_there_Å": "O 2.05, O 2.07", "guest_moves_Å": 6.8, "film's_largest_move_Å": 0.3, "lesser_sites_passed": 2}, {"top_eV": 2.48, "neighbours_at_the_top_Å": "O 1.97", "next_site_eV": 2.39, "neighbours_there_Å": "O 2.02, O 2.21", "guest_moves_Å": 4.5, "film's_largest_move_Å": 0.9}], "film's_bonds_changed_at_the_end": {"made": {"C–H": 1}}, "lasting_change_in_the_film_eV": 0.0}}, "cell 3": {"search": "4 paths that a learned potential proposed, 225 pulls (20 of them drawing together atoms of the film that had lost a bond) and 21 bands met 100 sites and 15 converged saddles, in 10,823 force calls, of which the last 7,301 gained little or nothing.", "barrier_eV": {"r²SCAN": 3.57, "r²SCAN+rVV10": 3.53, "PBEsol": 3.19, "HSE06": 3.63, "DD-PBE0": 3.92}, "r²SCAN": {"lowest_site": {"film's_bonds_changed": {"broken": {"C–H": 1}}, "neighbours_Å": "H 1.57, O 1.88, C 1.93, O 2.00", "guest's_Bader_charge_e": 2.42, "cell's_moment_μB": 0, "film's_strain_energy_eV": 5.95, "atoms_within_3.6_Å_of_the_guest_xyz": "H -1.33 0.02 0.84; O 1.22 1.11 0.90; C 0.01 -0.28 -1.91; O 1.21 -1.30 0.92; H -1.04 -0.58 -2.07; Si 2.01 -0.12 1.80; Si 1.10 -1.75 -2.26; H -0.91 2.86 0.99; O 1.11 -2.87 -1.07; Si 1.68 -2.88 0.42; Si 1.51 2.77 1.33; Si 0.36 0.86 -3.35"}, "highest_top": {"distance_from_the_lowest_site_Å": 0.3, "film's_bonds_changed_since_then": "none", "neighbours_Å": "H 1.60, O 1.91, O 1.99", "guest's_Bader_charge_e": 1.67, "cell's_moment_μB": 0, "highest_filled_level": {"over_the_film's_valence_edge_eV": 1.21, "share_on_the_guest": 0.36}, "lowest_empty_level": {"over_the_film's_valence_edge_eV": 3.2, "share_on_the_guest": 0.31}, "film's_strain_energy_eV": 3.66, "atoms_within_3.6_Å_of_the_guest_xyz": "H -0.92 0.39 -1.25; O 1.39 1.14 0.64; O 1.36 -1.26 0.71; C 0.10 -0.20 -2.25; Si 2.21 -0.06 1.53; H -0.85 -0.66 -2.57; H -0.72 2.92 0.66; Si 1.26 -1.64 -2.49; O 1.22 -2.77 -1.31; Si 1.83 -2.83 0.17; H 0.66 -0.16 3.35; Si 1.69 2.81 1.05"}, "hops": [{"top_eV": 3.57, "neighbours_at_the_top_Å": "H 1.60, O 1.91, O 1.99", "next_site_eV": 1.51, "neighbours_there_Å": "O 2.04, O 2.28", "guest_moves_Å": 3.3, "film's_largest_move_Å": 2.5, "lesser_sites_passed": 1}, {"top_eV": 1.95, "neighbours_at_the_top_Å": "O 2.07", "next_site_eV": 1.15, "neighbours_there_Å": "O 2.01, O 2.38", "guest_moves_Å": 4.4, "film's_largest_move_Å": 0.4}, {"top_eV": 1.99, "neighbours_at_the_top_Å": "O 2.46, O 2.46", "next_site_eV": 1.55, "neighbours_there_Å": "O 2.16, O 2.17, O 2.39", "guest_moves_Å": 6.4, "film's_largest_move_Å": 0.5, "lesser_sites_passed": 1}], "film's_bonds_changed_at_the_end": {"made": {"C–H": 1}}, "lasting_change_in_the_film_eV": 0.0}}}, "doubts": ["Some of these results are doubtful; see the notes after them."], "notes_on_the_results": {"doubts": ["At the highest top in cell 2, the state in r²SCAN, r²SCAN+rVV10, HSE06 and DD-PBE0 has opposite spins on different atoms, but the structure was found without spin."]}, "run_times": ["further relaxations at one charge, in r²SCAN at the searches' cutoff, in our DFT code, 3 runs (129 atoms): 1,162 to 1,522 s each on 8 vCPUs (AMD EPYC, Intel Xeon).", "a stretch of the search for hops, in r²SCAN at the searches' cutoff, in our DFT code, 14 runs (129 atoms): 3 to 7,592 s each on 8 vCPUs (AMD EPYC, Intel Xeon).", "searches for saddles and their ends with a learned potential, and not DFT, 6 runs (129 atoms): 541 to 683 s each on one shared H100.", "saddles from proposed paths, in r²SCAN at the searches' cutoff, in our DFT code, 3 runs (129 atoms): 854 to 1,248 s each on 8 vCPUs (AMD EPYC).", "bands that could complete a lower chain, in r²SCAN at the searches' cutoff, in our DFT code, 3 runs (129 atoms): 42 to 63 s each on one H100.", "single points in r²SCAN, with the search for lower states, in our DFT code, 7 runs (128 to 129 atoms): 168 to 1,016 s each on 8 vCPUs (AMD EPYC, Intel Xeon).", "single points in r²SCAN, then r²SCAN+rVV10, then PBEsol, with the search for lower states, in our DFT code, 6 runs (129 atoms): 95 to 414 s each on 8 vCPUs (AMD EPYC, Intel Xeon).", "single points in HSE06, then DD-PBE0, with the search for lower states, in our DFT code, 6 runs (129 atoms): 13 to 63 s each on one H200.", "relaxations of the film with the guest taken out, in r²SCAN at the searches' cutoff, in our DFT code, 3 runs (128 atoms): 330 to 411 s each on 4 vCPUs (AMD EPYC).", "single point with r²SCAN, then the RPA, in our DFT code, 2 runs (129 atoms): 58 to 65 s each on one H200."]}